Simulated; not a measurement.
{"formula": "BiFeO3", "space_group": "Pnma", "property": "pair of antisites", "of": {"defect": "Bi and Fe on each other's sites", "charge": 0}, "method": {"name": "r²SCAN+U (U = 2.5 eV on Fe) supercell, relaxed in a fixed cell", "program": "dft", "known_error": "It wasn't checked against measurement; in our tests larger cells changed it by up to 0.52 eV, and may change it by more where the two atoms aren't neighbours or leave their sites."}, "notes": ["Only the neutral defect was calculated, though in a crystal with a gap a charged one may cost less.", "The values leave out spin–orbit coupling.", "The remaining notes are on the crystal's structure and ground state.", "A real form can lie above another if it is made at high pressure or temperature. DFT can also misrank two forms, as r²SCAN puts rutile above anatase, and hcp Co above bcc.", "In our tests on oxides, the gap in r²SCAN with a U missed measured ones by 0.5 eV on average, and was about as often too wide as too narrow.", "With spin–orbit coupling a gap in r²SCAN+U is usually too narrow, so it needn't be nearer the real one than the gap without.", "r²SCAN+U can choose the wrong magnetic order, or give one to a crystal that really has none."], "values": {"energy_to_exchange_two_nearby_atoms_eV": null}, "structure": {"cell": {"a": 5.664, "b": 7.81, "c": 5.436}, "sites": [["Bi", "4c", 0.0484, 0.25, 0.4916], ["Fe", "4a", 0, 0, 0], ["O", "4c", 0.4719, 0.25, 0.5961], ["O", "8d", 0.1989, 0.5461, 0.6945]], "relaxed_in": "r²SCAN+U (U = 2.5 eV on Fe)", "starting_structure": "a calculated one from the Materials Project"}, "ground_state": {"method": "r²SCAN+U", "program": "dft", "energy_above_hull_meV_per_atom": 23, "magnetic_order": "antiferromagnetic"}, "notes_on_the_results": {"notes": ["Its energy isn't settled. The crystal itself has a lower form, into which the defect lets it relax. With both atoms back on their own sites, the supercell of 80 atoms relaxes to 4 meV per atom under the crystal, or 0.29 eV in all. There Bi has moved furthest, by 0.24 Å, and to within 0.1 Å the space group is Pna2_1. In a supercell of 80 atoms that repeats every 10.9 Å, the calculation gave 2.83 eV for the exchange of Bi–Fe (3.67 Å). The swap is set against the supercell relaxed without it, which lies 0.29 eV under the undistorted crystal. A lone swap's energy in this crystal may be very different, so nothing here counts as a value. A learned potential (PET-OMat) gave DFT its first guess.", "The remaining notes are on the crystal's structure and ground state.", "Another structure of this formula, a measured one (COD 2102909) in space group R3c, lies 19 meV per atom below the crystal."]}, "run_times": {"this_property": ["The learned potential PET-OMat, relaxations of a supercell with an antisite pair (80 atoms, 4 defect positions): 58 s on 16 vCPUs (AMD EPYC).", "r²SCAN+U relaxation in a fixed cell, 5 runs (80 atoms, 8 k-points, spin-polarised): from 2.1 min (7 steps) to 6.3 min (15 steps) on 16 vCPUs, summing to 20 min.", "r²SCAN+U single point, 10 runs (spin-polarised): from 5 s (20 atoms, 64 k-points) to 2.8 min (80 atoms, 16 k-points) on 16 vCPUs, summing to 18 min.", "r²SCAN+U single point (20 atoms, 32 k-points, spin-polarised): 21 s on 4 vCPUs (Intel Xeon).", "Together these used 10 vCPU-hours.", "Its runs, timed or not, include those on the perfect crystal."]}}